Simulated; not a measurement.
{"formula": "K2CeTeO6", "space_group": "Fm-3m", "property": "relaxed structure and formation energy", "method": {"name": "r²SCAN", "program": "dft", "known_error": "On oxides and halides in our tests, it missed measured formation enthalpies by 0.07 eV per atom and volumes by 1% on average. Its competing phases and elements may have used any of our builds. Put on one zero, their energies agreed within 0.13 meV per atom in nine of ten, but about one magnetic run in fifty ended in another state."}, "notes": ["A learned potential took the relaxation's first steps, and DFT finished it. No distortion of lower symmetry was looked for, except any that an order of spins or orbitals brings, so the crystal may be unstable against one.", "The values with spin–orbit coupling rest on a further run, with no atom moved. All the others leave it out.", "The hull is built from a list of measured and predicted phases of these elements, in the same method. Most of those were relaxed by a learned potential and then loosely by DFT, which in a few left the potential's cell as it was.", "The formation energy is relative to bcc K, fcc Ce, trigonal Te and O₂ molecules.", "Our list of phases has no other structure of this formula, so none was compared.", "The gap in r²SCAN is typically 20 to 30% too narrow, by our tests."], "structure": {"cell": {"a": 8.327}, "sites": [["K", "8c", 0.25, 0.25, 0.25], ["Ce", "4a", 0, 0, 0], ["Te", "4b", 0.5, 0.5, 0.5], ["O", "24e", 0.2679, 0, 0]], "relaxed_in": "r²SCAN", "before_relaxation": {"source": "a calculated one from the Alexandria database", "space_group": "Fm-3m", "cell": {"a": 8.413}, "sites": [["K", "8c", 0.25, 0.25, 0.25], ["Ce", "4a", 0, 0, 0], ["Te", "4b", 0.5, 0.5, 0.5], ["O", "24e", 0.2668, 0, 0]]}}, "values": {"formation_energy_eV_per_atom": -2.248, "energy_above_hull_meV_per_atom": 0, "cohesive_energy_eV_per_atom": 4.75, "band_gap_eV": 1.93, "gap_is_direct": true, "least_direct_gap_eV": 1.93, "density_g_per_cm3": 5.08, "volume_Å3_per_atom": 14.44, "magnetic_order": "none", "formation_energy_with_spin_orbit_eV_per_atom": -2.242, "band_gap_with_spin_orbit_eV": 1.85, "least_direct_gap_with_spin_orbit_eV": 1.85, "dimensions_of_bonding": 3, "is_polar": false, "nearest_neighbours_Å": {"Te–O": 1.93, "Ce–O": 2.23, "K–O": 2.95}, "neighbours": {"K": "12 O at 2.95 Å [KO₁₂ cuboctahedron]", "Ce": "6 O at 2.23 Å [CeO₆ octahedron]", "Te": "6 O at 1.93 Å [TeO₆ octahedron]", "O": "1 Te at 1.93 Å, 1 Ce at 2.23 Å and 4 K at 2.95 Å"}, "shortest_distances_of_other_pairs_Å": {"K–Ce": 3.61}, "lowest_mixture_of_other_formulas": [{"formula": "K2TeO4", "space_group": "C2/c", "share_of_atoms": 0.7, "formation_energy_eV_per_atom": -1.558, "structure_is_from": "our own calculations"}, {"formula": "CeO2", "space_group": "Fm-3m", "share_of_atoms": 0.3, "formation_energy_eV_per_atom": -3.718, "structure_is_from": "the Materials Project"}], "energy_above_that_mixture_meV_per_atom": -41}, "notes_on_the_results": {"notes": ["Through its 6 O, Ce shares corners with 6 Te. Through its 6 O, Te shares corners with 6 Ce. That count leaves out K.", "The relaxed crystal is itself among the listed phases, one from Alexandria.", "No moments survive from a start with parallel spins.", "The band gap is direct, at Γ."]}, "run_times": {"relaxation_and_ground_state": ["The learned potential PET-MAD, first guess at the structure, which DFT may not use (10 atoms): 12 s on 4 vCPUs (Intel Xeon).", "r²SCAN single point, 3 runs (10 atoms): from 5 s (4×4×4 k-mesh, spin-polarised) to 8 s (7×7×7 k-mesh) on 4 vCPUs (AMD EPYC), summing to 18 s.", "r²SCAN relaxation (10 atoms, 4×4×4 k-mesh, 5 steps): 9 s on 4 vCPUs (AMD EPYC).", "r²SCAN single point with band energies, 2 runs (10 atoms, 4×4×4 k-mesh): 3 s (bands at 2 k-points) and 5 s (bands at 32 k-points) on 4 vCPUs (AMD EPYC).", "r²SCAN+SOC single point with band energies (10 atoms, 4×4×4 k-mesh, bands at 8 k-points): 9 s on 4 vCPUs (AMD EPYC).", "Together these used 3.7 vCPU-minutes."]}}